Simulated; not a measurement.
{"formula": "BaPt3P", "space_group": "P4/nmm", "property": "orbital make-up of the electronic states", "method": {"name": "r²SCAN, with Löwdin's projections of the states", "program": "our DFT code", "known_error": "In our tests on 61 crystals, our DFT code and VASP agreed within 0.05 eV on a centre and 1 point on a share nine times in ten, but another choice of orbitals often changes a share by 10 to 60% of itself, and typically moves a centre by 0.1 eV, or by 0.3 for an early metal's d and 0.7 for a metal's p."}, "notes": ["Our DFT code projects the states on free atoms' orbitals, made orthogonal by Löwdin's method, and our own script averages over energy, so counts and shares are approximate.", "A shell's centre is the mean energy of the middle 80% of its filled states, over all its element's atoms, and its marks are the means around their 10% and 90% points. Its count includes its share of the bonds, so a formally empty shell has one too.", "Energies are from the Fermi level, and states are counted down to −12 eV, or −17 for Ba 5p and P 3p. A shell may have gaps between its marks, so its centre is a mean and needn't be a level. Weight in a distant band can pull a mark far out, and the centre too.", "Densities of states are of both spins, and are converged to about 5%, except beside narrow peaks and in dips. Those at the Fermi level are averaged over about 0.1 eV, so beside a steep edge they take in its tail.", "The rest of the states lies in shells that aren't named, such as most elements' outer s, or in no orbital, as between the atoms. Most metals' empty p shells aren't projected on, so their neighbours' counts and shares take in part of that weight.", "The empty d shell of Ba is projected on for the shares, and not for the counts.", "The d shell of Ba is wide enough to take in part of the neighbours' states, so its weight at the Fermi level can be too high.", "These states are calculated without spin–orbit coupling, which would split Ba 5p and Pt 5d."], "values": {"filled_shells": {"Ba 5p": {"electrons_per_atom": 6.0, "centre_eV": -12.76, "lower_mark_eV": -13.4, "upper_mark_eV": -10.3}, "Pt 5d": {"electrons_per_atom": 9.1, "centre_eV": -3.13, "lower_mark_eV": -5.3, "upper_mark_eV": -1.4}, "P 3p": {"electrons_per_atom": 3.7, "centre_eV": -5.01, "lower_mark_eV": -7.3, "upper_mark_eV": -1.2}}, "states_at_the_fermi_level_per_eV_per_atom": 0.47, "mean_states_per_eV_per_atom_in_ranges_from_the_fermi_level": {"−1.5 to 0 eV": 0.56, "−0.3 to 0 eV": 0.49, "0 to 0.3 eV": 0.41, "0 to 1.5 eV": 0.36}, "shares_at_the_fermi_level_percent": {"Pt 5d": 56, "P 3p": 25, "Ba 5d": 5, "the rest": 14}, "states_at_the_fermi_level_per_eV_per_atom_of_its_element": {"Ba 5d": 0.13, "Pt 5d": 0.44, "P 3p": 0.58}}, "structure": {"origin_choice": 2, "cell": {"a": 5.979, "c": 5.451}, "sites": [["Ba", "2a", 0.75, 0.25, 0], ["Pt", "2c", 0.25, 0.25, 0.1338], ["Pt", "4e", 0, 0, 0.5], ["P", "2c", 0.25, 0.25, 0.7126]], "relaxed_in": "r²SCAN", "starting_structure": "a calculated one, made by putting other elements into a structure from the Materials Project or the Crystallography Open Database and relaxing it with the learned potential PET-OMat"}, "ground_state": {"method": "r²SCAN", "program": "our DFT code", "energy_above_hull_meV_per_atom": 35, "magnetic_order": "none"}, "notes_on_the_results": {"notes": ["Within 1.5 eV of the Fermi level the density of states, per eV and atom and averaged over about 0.1 eV, is highest (1.05) at −1.25 eV. Within 1.5 eV of the Fermi level it is lowest (0.21) at +0.85 eV."]}, "run_times": {"this_property": ["Our DFT code, r²SCAN single point with density of states, 2 runs (10 atoms, 252 k-points, 1,452-point k-mesh for the density of states): 16 to 18 s each on 16 vCPUs (AMD EPYC).", "Of these, the runs added for the analysis of the shells (methods run: r²SCAN) used 4.3 vCPU-minutes.", "Of these, the runs added for the analysis of the Fermi level (methods run: r²SCAN) used 4.8 vCPU-minutes.", "A calculation may also rest on runs that weren't added for it."]}}